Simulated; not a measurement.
{"formula": "ZnCoTeO6", "space_group": "P-31c", "property": "lattice thermal conductivity", "of": {"temperature_K": 300}, "method": {"name": "the phonons' Boltzmann equation with three-phonon, four-phonon and isotope scattering but none by spins, and wave-like tunnelling between branches, on forces from r²SCAN+U", "program": "The DFT code, phono3py 4.13 and FourPhonon 1.3, with our own scripts for the force constants", "known_error": "In our test of r²SCAN near 300 K on 44 crystals that are bonded in three dimensions, it lay typically 13% above single crystals' measured values and 50% above polycrystals', and one in ten was off by a factor of 2. None of those was a metal or a magnet, or held hydrogen."}, "notes": ["The crystal is taken as perfectly ordered, and any mixing of its elements on one kind of site, as in a solid solution, would usually lower the conductivity, and greatly if their masses differ widely.", "The conductivity is a mean over directions, for the perfect lattice as it is at 0 K, whether or not that survives to this temperature.", "The force constants were fitted to the forces in 40 randomly displaced supercells, with Born charges found by perturbation theory with PBEsol+U, on the crystal as relaxed in that, with a U of 3.32 eV on Co.", "The strongest bonds set the cubic forces' share, which says little of a loosely held atom.", "The carriers' medians are weighted by the heat that each mode carries, and that of the free path needn't be the product of the other two. These medians follow whichever modes still carry the heat, so more scattering can raise them.", "Branches are counted from the lowest at each wavevector.", "The phonons' mesh has 405 wavevectors, and a listed mode's share of the heat is that of all its equivalent wavevectors together. The modes nearest Γ also stand for the longer waves that the mesh misses, so their shares, and those of the lowest frequencies, depend on the mesh.", "Tunnelling between branches is in the conductivity, and is left out of the shares of the heat and of the medians.", "The heat capacity and the diffusivity too are the vibrations' alone.", "Wavevectors q are in the reciprocal axes of the conventional cell.", "The values leave out spin–orbit coupling.", "The remaining notes are on the crystal's structure and ground state.", "In our tests on oxides, the gap in r²SCAN with a U missed measured ones by 0.5 eV on average, and was about as often too wide as too narrow.", "r²SCAN+U can choose the wrong magnetic order, or give one to a crystal that really has none."], "caution": "Some of these results are doubtful; see the notes after them.", "structure": {"cell": {"a": 4.941, "c": 8.939}, "sites": [["Zn", "2b", 0, 0, 0], ["Co", "2c", "1/3", "2/3", 0.25], ["Te", "2d", "2/3", "1/3", 0.25], ["O", "12i", 0.0088, 0.3588, 0.135]], "relaxed_in": "r²SCAN+U (U = 2.3 eV on Co)", "starting_structure": "a calculated one from the Alexandria database"}, "values": {"conductivity_W_per_m_K": 6.2, "conductivity_by_axis_W_per_m_K": {"a": 7.2, "b": 7.2, "c": 4.3}, "isotopically_pure_conductivity_W_per_m_K": 6.3, "conductivity_in_100_nm_grains_W_per_m_K": 4.3, "conductivity_by_axis_within_one_100_nm_grain_W_per_m_K": {"a": 5.0, "b": 5.0, "c": 3.0}, "frequency_below_which_heat_is_carried_in_100_nm_grains_cm-1": {"50%": 92, "90%": 275}, "percent_of_heat_by_the_lowest_three_branches_in_100_nm_grains": 53, "lattice_thermal_diffusivity_mm2_per_s": 2.2, "isochoric_heat_capacity_MJ_per_m3_K": 2.86, "heat_carriers": {"median_free_path_nm": 29, "median_speed_km_per_s": 3.3, "median_lifetime_ps": 7.5, "percent_of_heat_capacity_that_carries_half_the_heat": 0.77}, "frequency_below_which_heat_is_carried_cm-1": {"50%": 70, "90%": 208}, "percent_of_heat_by_frequency_cm-1": {"0 to 50": 21, "50 to 100": 47, "100 to 150": 16, "150 to 200": 5, "200 to 250": 2, "250 to 300": 2, "300 to 350": 2, "over 350": 4}, "percent_of_heat_by_branch": {"1": 12, "2": 26, "3": 25, "4": 6, "5": 11, "6": 2, "7 to 54": 17}, "modes_that_carry_the_most_heat": [{"branch": 3, "at": "q = (1/9, 0, 0)", "equivalent_wavevectors": 6, "frequency_cm-1": 62, "speed_km_per_s": 7.0, "lifetime_ps": 22, "percent_of_heat": 10.6}, {"branch": 2, "at": "q = (1/9, 0, 0)", "equivalent_wavevectors": 6, "frequency_cm-1": 33, "speed_km_per_s": 3.7, "lifetime_ps": 57, "percent_of_heat": 8.0}, {"branch": 3, "at": "q = (1/9, 0, 1/5)", "equivalent_wavevectors": 12, "frequency_cm-1": 70, "speed_km_per_s": 6.2, "lifetime_ps": 10, "percent_of_heat": 6.7}, {"branch": 2, "at": "q = (1/9, 0, 1/5)", "equivalent_wavevectors": 12, "frequency_cm-1": 39, "speed_km_per_s": 3.3, "lifetime_ps": 24, "percent_of_heat": 4.3}, {"branch": 3, "at": "q = (0, 0, 1/5)", "equivalent_wavevectors": 2, "frequency_cm-1": 41, "speed_km_per_s": 5.4, "lifetime_ps": 44, "percent_of_heat": 4.1}, {"branch": 2, "at": "q = (1/9, 0, 2/5)", "equivalent_wavevectors": 12, "frequency_cm-1": 57, "speed_km_per_s": 3.1, "lifetime_ps": 21, "percent_of_heat": 2.8}, {"branch": 5, "at": "q = (1/9, 0, 2/5)", "equivalent_wavevectors": 12, "frequency_cm-1": 92, "speed_km_per_s": 4.7, "lifetime_ps": 8.0, "percent_of_heat": 2.3}, {"branch": 1, "at": "q = (1/9, 0, 1/5)", "equivalent_wavevectors": 12, "frequency_cm-1": 37, "speed_km_per_s": 3.3, "lifetime_ps": 10, "percent_of_heat": 1.8}], "heat_capacity_weighted_anharmonic_linewidth_percent_of_frequency": 1.9, "cubic_forces_at_classical_thermal_displacements_percent_of_harmonic": 14, "four_phonon_percent_of_heat_carrying_phonons_scattering": 7, "tunnelling_percent_of_conductivity": 5}, "ground_state": {"method": "r²SCAN+U", "program": "dft", "energy_above_hull_meV_per_atom": 60, "magnetic_order": "antiferromagnetic"}, "notes_on_the_results": {"notes": ["Those differ slightly, which adds to the error of any difference between the runs, and can by itself fail a check.", "The forces are those of the antiferromagnetic state that was calculated, at 0 K. Its spins or orbitals then have less symmetry than the crystal, so the fit averages the force constants over their domains, and misses the harmonic forces by 3.4%. Heat that the spins carry is left out, and so is their scattering of phonons. That scattering would lower the lattice's part, above all where the spins are disordered. In our test at 300 K, MnF₂, MnO and MnTe, and NiO and Fe₂O₃ with a U, came out at 0.7 to 1.4 times their measured conductivities, but Cr₂O₃ at 3.4 times.", "The conductivity would be 8% higher without four-phonon scattering, and 1% higher in the relaxation-time approximation.", "Our own correction for the longest sound waves, which phono3py's mesh samples poorly, gives 15% of the conductivity.", "The grains' walls are taken to scatter every phonon. The conductivity in grains includes 0.32 W/(m K) of tunnelling, which was calculated again with the walls' scattering added to the modes' widths. The values by axis within one grain include tunnelling.", "Tunnelling isn't calculated again for the mean values without four-phonon scattering and with one isotope of each element, but is held at 0.32 W/(m K).", "By the fitted force constants, the lowest optical mode at Γ is 76 cm⁻¹, moving the atoms mostly perpendicular to c, with 49% of its kinetic energy on Te, 32% on O and 20% on Co; and the lowest mode of the waves that double the cell, at A, is 49 cm⁻¹, moving the atoms mostly perpendicular to c, with 40% of its kinetic energy on Te, 28% on O, 18% on Co and 14% on Zn. A mode can be low because its atoms are heavy, so these shares needn't show which atom is held most loosely.", "A separate calculation of its harmonic spectrum, by frozen waves, found no imaginary mode at its own wavevectors."]}, "run_times": {"this_property": ["Drawing of randomly displaced supercells: 3 s on 4 vCPUs (Intel Xeon).", "r²SCAN+U single point, 43 runs (spin-polarised): from 76 s (108 atoms, 8 k-points) to 13 min (180 atoms, 9 k-points) on 16 vCPUs, summing to 3.0 h.", "r²SCAN+U single point (144 atoms, 4 k-points, spin-polarised): 11 min on 16 vCPUs (AMD EPYC).", "PBEsol+U single point, 2 runs (36 atoms, 24 k-points, spin-polarised): 29 to 37 s each on 4 vCPUs (AMD EPYC).", "PBEsol+U single point, 2 runs (36 atoms, spin-polarised): 25 s (108 k-points) and 29 s (128 k-points) on 16 vCPUs (AMD EPYC).", "PBEsol+U search for the lowest filling of the orbitals (36 atoms, 12 k-points, spin-polarised, light settings): 2.3 min on 4 vCPUs (AMD EPYC).", "PBEsol+U relaxation (36 atoms, 54 k-points, spin-polarised, 6 steps): 30 s on 16 vCPUs (AMD EPYC).", "PBEsol+U single point with band energies, 2 runs (36 atoms, 108 k-points, spin-polarised): 32 s (bands at 32 k-points) and 46 s (bands at 129 k-points) on 16 vCPUs (AMD EPYC).", "PBEsol+U DFPT permittivity and Born charges with their ground state (36 atoms, 108 k-points, further k-points of its own for the field's response, spin-polarised): 6.6 min on 16 vCPUs (Intel Xeon).", "phono3py and FourPhonon, phonon Boltzmann transport with three-phonon scattering and randomly sampled four-phonon processes, after a fit of force constants to given forces (18 atoms, 405 three-phonon q-points): 3.6 min on 16 vCPUs (AMD EPYC).", "Together these used 54 vCPU-hours."]}}